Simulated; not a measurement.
{"material": "Zr5Al4", "space_group": "P6_3/mcm (193)", "method": "Plane-wave PAW DFT in our DFT code, on a perfect, fully ordered crystal, which may really be disordered, or stable only at another pressure or temperature. The main method, r²SCAN, relaxed it at 0 K within its space group, and searched its primitive cell for a lower electronic or magnetic state. Its Fermi surface is in r²SCAN, PBEsol, LAK (the meta-GGA of Lebeda, Aschebrock and Kümmel), HSE06 and r²SCAN with spin–orbit coupling, all from that structure and any moments, with no further search. Spin–orbit coupling is left out unless it's named. The interpolated bands were cut into sheets at a row of energies, for a thermal mean at 295 K, and Chambers's formula was summed over the electrons' semiclassical orbits on them, without magnetic breakdown. Except in any section on phonons, the scattering isn't calculated. Every state is assumed to have either the same mean free path λ or the same relaxation time, whose size then cancels from the weak-field Hall coefficient. In r²SCAN, PBEsol, LAK, HSE06 and r²SCAN with spin–orbit coupling the sheets are the program's coarser ones, since the run with the usual ones failed. The Hall tensors for assumed scattering in r²SCAN, PBEsol, LAK, HSE06 and r²SCAN with spin–orbit coupling, at 295 K, and any bands' parts of them, come instead from further runs, in which our own code summed the weak-field limit of Chambers's formula over the sheets' triangles, with no orbits. Those sheets were cut at the usual accuracy, though in r²SCAN, PBEsol, LAK and r²SCAN with spin–orbit coupling without the program's optional refinement.", "definitions": "The Hall tensor R is that of E = (R B) × J, and is negative for electrons. Its mean is a third of its trace. The Hall density is 1/|eR|, from that mean, and counts the carriers only for a single round pocket. ρλ is the resistivity times an equal path, and its mean is that of the mean conductivity. The Hall mobility is the size of the mean R over the mean resistivity, so in an anisotropic metal it mixes directions. It's left out where the anisotropy is extreme, or puts it above the mobility for every choice of axes. The ballistic conductance is per area of the named plane. x lies along a, y in the plane of a and b, and z at right angles to both.", "tests": "Our tests, as shares of a Hall tensor's largest component (or of 0.5e-10 m³/C, if that is more), for assumed scattering: in the main method, finer meshes and sheets moved about 4,000 metals' tensors at 0 K by a median 0.3%, about one in 100 by over 10%, and the worst by 56%. Our own sum over the triangles stands in for the orbits where the usual sheets failed, where ρλ differs over tenfold between directions, or where the tensors at 0 and 295 K lie very far apart. In PBEsol, VASP with BoltzTraP2 repeated 131 cells of up to 8 atoms within a median 2.5% for equal paths and 5% for equal times, though a tenth were over about 20% off, and the worst 73%. The finer settings moved the mean transverse magnetoresistance at 100 T nm by a median 0.3% of itself and up to 20%, where it's over 0.001%. HSE06's k-mesh is twice as coarse as the others', and neither it nor the phonons' meshes were tested.", "lab_check": "Our Hall coefficients missed their lab check, which was fixed beforehand for equal paths. In 15 nonmagnetic compounds at room temperature, two of them silicides and none an aluminide, the main method's differed from the measured ones by a median 59%, with one sign wrong, and 5 of 14 elements' signs were wrong too. For equal times the compounds' differed by 57%, with no sign wrong. With the phonons' own scattering they differed by 39%, with no sign wrong, in the 14 that gave a value. Most of the measurements are of films or were read off figures, and three doubtful ones were left out. Other studies of three of our worst misses, which we looked for only afterwards, differ from those used by up to tenfold and lie nearer to ours, so these figures may overstate our errors up to twofold.", "series": ["The Al–Zr system: Hall coefficients", "Crystals in P6_3/mcm with 4+6 Zr and 2+6 X in the primitive cell: Hall coefficients"], "doubts": ["Some of these results are doubtful; see the notes after them."], "with_the_phonons'_scattering": "Its phonons weren't calculated, so its stability is unchecked too.", "Hall_coefficient_at_295_K_for_assumed_scattering_1e-10_m3_C": {"r²SCAN": {"equal_mean_free_paths": {"field along a": -0.871, "field along c": 12.0, "mean": 3.44}, "equal_relaxation_times": {"field along a": -1.67, "field along c": 13.9, "mean": 3.51}}, "PBEsol": {"equal_mean_free_paths": {"field along a": -0.742, "field along c": 11.8, "mean": 3.43}, "equal_relaxation_times": {"field along a": -0.87, "field along c": 14.3, "mean": 4.2}}, "LAK": {"equal_mean_free_paths": {"field along a": -0.925, "field along c": 12.2, "mean": 3.45}, "equal_relaxation_times": {"field along a": -1.88, "field along c": 14.0, "mean": 3.41}}, "HSE06": {"equal_mean_free_paths": {"field along a": -1.4, "field along c": 8.89, "mean": 2.03}, "equal_relaxation_times": {"field along a": -2.32, "field along c": 11.7, "mean": 2.36}}, "r²SCAN with spin–orbit coupling": {"equal_mean_free_paths": {"field along a": -0.996, "field along c": 12.4, "mean": 3.48}, "equal_relaxation_times": {"field along a": -1.65, "field along c": 14.5, "mean": 3.73}}}, "its_mean_for_equal_paths": {"sign": "All 5 methods with a value have it positive, though they share that assumption.", "range_across_methods_1e-10_m3_C": 1.45, "as_percent_of_their_mean_size": 46.0}, "from_that_mean": {"r²SCAN": {"sign": "as of holes", "Hall_density_1e22_per_cm3": 1.82, "Hall_density_per_atom": 0.361, "Hall_mobility_for_each_nm_of_path_cm2_V_s": 1.76}, "PBEsol": {"sign": "as of holes", "Hall_density_1e22_per_cm3": 1.82, "Hall_density_per_atom": 0.362, "Hall_mobility_for_each_nm_of_path_cm2_V_s": 1.81}, "LAK": {"sign": "as of holes", "Hall_density_1e22_per_cm3": 1.81, "Hall_density_per_atom": 0.36, "Hall_mobility_for_each_nm_of_path_cm2_V_s": 1.75}, "HSE06": {"sign": "as of holes", "Hall_density_1e22_per_cm3": 3.07, "Hall_density_per_atom": 0.61, "Hall_mobility_for_each_nm_of_path_cm2_V_s": 0.985}, "r²SCAN with spin–orbit coupling": {"sign": "as of holes", "Hall_density_1e22_per_cm3": 1.79, "Hall_density_per_atom": 0.356, "Hall_mobility_for_each_nm_of_path_cm2_V_s": 1.76}}, "by_band_in_r²SCAN_for_equal_paths": {"about": "The bands near the Fermi level, upwards in energy, but for those with next to no part. Two that a screw axis sticks together on a face of the zone count as one.", "bands": [{"percent_of_the_conductivity": 0.2, "part_of_the_mean_Hall_coefficient_1e-10_m3_C": 0.272}, {"percent_of_the_conductivity": 58.6, "part_of_the_mean_Hall_coefficient_1e-10_m3_C": 4.57}, {"percent_of_the_conductivity": 41.1, "part_of_the_mean_Hall_coefficient_1e-10_m3_C": -1.4}, {"percent_of_the_conductivity": 0.1, "part_of_the_mean_Hall_coefficient_1e-10_m3_C": -0.008}]}, "magnetoresistance": {"about": "The rise of the resistivity in a field, in % and to no finer than 0.001, for equal paths. It depends only on the field times the path. A mean is over fields and currents along x, y and z. These values have no lab check.", "transverse_mean": {"r²SCAN": {"100 T nm": 3.3, "1000 T nm": 51.0}, "PBEsol": {"100 T nm": 3.4, "1000 T nm": 52.0}, "LAK": {"100 T nm": 3.4, "1000 T nm": 55.0}, "HSE06": {"100 T nm": 3.3, "1000 T nm": 55.0}, "r²SCAN with spin–orbit coupling": {"100 T nm": 3.3, "1000 T nm": 54.0}}, "longitudinal_mean": {"r²SCAN": {"100 T nm": 1.5, "1000 T nm": 19.0}, "PBEsol": {"100 T nm": 1.5, "1000 T nm": 19.0}, "LAK": {"100 T nm": 1.5, "1000 T nm": 21.0}, "HSE06": {"100 T nm": 1.5, "1000 T nm": 21.0}, "r²SCAN with spin–orbit coupling": {"100 T nm": 1.4, "1000 T nm": 17.0}}, "in_r²SCAN_at_100_T_nm": {"field along x": {"current along x": 2.0, "current along y": 4.1, "current along z": 3.7}, "field along y": {"current along x": 4.1, "current along y": 2.0, "current along z": 3.7}, "field along z": {"current along x": 2.0, "current along y": 2.0, "current along z": 0.43}}}, "Fermi_surface": {"r²SCAN": {"rho_lambda_1e-16_ohm_m2": {"along a": 29.4, "along c": 11.7, "mean": 19.6}, "mean_speed_1e5_m_s": 3.17, "ballistic_conductance_1e15_S_m2": {"(0001)": 0.501, "(10-10)": 0.278, "(11-20)": 0.276, "(10-11)": 0.461}}, "PBEsol": {"rho_lambda_1e-16_ohm_m2": {"along a": 28.7, "along c": 11.3, "mean": 19.0}, "mean_speed_1e5_m_s": 2.87, "ballistic_conductance_1e15_S_m2": {"(0001)": 0.519, "(10-10)": 0.287, "(11-20)": 0.287, "(10-11)": 0.475}}, "LAK": {"rho_lambda_1e-16_ohm_m2": {"along a": 30.3, "along c": 11.6, "mean": 19.7}, "mean_speed_1e5_m_s": 3.25, "ballistic_conductance_1e15_S_m2": {"(0001)": 0.507, "(10-10)": 0.272, "(11-20)": 0.27, "(10-11)": 0.461}}, "HSE06": {"rho_lambda_1e-16_ohm_m2": {"along a": 29.7, "along c": 12.8, "mean": 20.6}, "mean_speed_1e5_m_s": 3.78, "ballistic_conductance_1e15_S_m2": {"(0001)": 0.467, "(10-10)": 0.271, "(11-20)": 0.269, "(10-11)": 0.431}}, "r²SCAN with spin–orbit coupling": {"rho_lambda_1e-16_ohm_m2": {"along a": 29.6, "along c": 11.9, "mean": 19.8}, "mean_speed_1e5_m_s": 3.12, "ballistic_conductance_1e15_S_m2": {"(0001)": 0.493, "(10-10)": 0.276, "(11-20)": 0.274, "(10-11)": 0.455}}}, "at_0_K": {"Hall_coefficient_1e-10_m3_C": {"r²SCAN": {"equal_mean_free_paths": {"field along a": -0.703, "field along c": 12.3, "mean": 3.65}, "equal_relaxation_times": {"field along a": -1.92, "field along c": 13.4, "mean": 3.19}}}, "largest_change_of_a_component_with_finer_meshes_and_sheets_in_r²SCAN": {"equal_mean_free_paths": {"1e-10_m3_C": 0.016, "percent_of_the_largest_component": 0.1}, "equal_relaxation_times": {"1e-10_m3_C": 0.009, "percent_of_the_largest_component": 0.1}}}, "copper_calculated_likewise": {"Hall_coefficient_at_295_K_1e-10_m3_C": {"with_the_phonons'_scattering": {"r²SCAN": -0.399, "PBEsol": -0.389, "RPBE": -0.477}, "equal_mean_free_paths": {"r²SCAN": -0.357, "PBEsol": -0.358, "LAK": -0.35, "HSE06": -0.375}, "equal_relaxation_times": {"r²SCAN": -0.452, "PBEsol": -0.453, "LAK": -0.444, "HSE06": -0.472}}, "transverse_magnetoresistance_at_100_T_nm_percent": {"r²SCAN": 0.027, "PBEsol": 0.027, "LAK": 0.027, "HSE06": 0.028}}, "structure_in_r²SCAN": {"conventional_cell": {"lengths_A": [8.443, 8.443, 5.7943], "angles_deg": [90.0, 90.0, 120.0]}, "primitive_vectors_A": [[8.443, 0.0, 0.0], [-4.2215, 7.3118, 0.0], [0.0, 0.0, 5.7943]], "fractional_sites": [["Zr", 0.3333, 0.6667, 0.0], ["Zr", 0.6667, 0.3333, 0.5], ["Zr", 0.6667, 0.3333, 0.0], ["Zr", 0.3333, 0.6667, 0.5], ["Zr", 0.2895, 0.0, 0.25], ["Zr", 0.0, 0.2895, 0.25], ["Zr", 0.7105, 0.7105, 0.25], ["Zr", 0.7105, 0.0, 0.75], ["Zr", 0.0, 0.7105, 0.75], ["Zr", 0.2895, 0.2895, 0.75], ["Al", 0.0, 0.0, 0.0], ["Al", 0.0, 0.0, 0.5], ["Al", 0.6298, 0.0, 0.25], ["Al", 0.0, 0.6298, 0.25], ["Al", 0.3702, 0.3702, 0.25], ["Al", 0.3702, 0.0, 0.75], ["Al", 0.0, 0.3702, 0.75], ["Al", 0.6298, 0.6298, 0.75]]}, "notes_on_the_results": {"doubts": ["In HSE06 the program warned of a possible lower state, with a gap or unpaired spins, though true metals can get that warning too. None was searched for.", "In r²SCAN its ρλ differs 2.5-fold between directions, so a polycrystal's Hall coefficient can lie far from this mean."]}, "run_times": ["r²SCAN relaxation of the crystal, with a search for lower electronic states, in our DFT code (18 atoms): 187 s on 32 vCPUs (AMD EPYC 9755).", "r²SCAN Fermi sheets at 295 K, with their orbits in a magnetic field, in our DFT code, in which at least one calculation stopped for want of memory: 65 s on 16 vCPUs (AMD EPYC).", "r²SCAN Fermi sheets at 295 K, with their orbits in a magnetic field, in our DFT code (18 atoms): 174 s on 16 vCPUs (Intel Xeon).", "r²SCAN Fermi sheets at 0 K, with their orbits in a magnetic field, in our DFT code, 2 runs (18 atoms): 59 to 75 s each on 16 vCPUs (Intel Xeon).", "PBEsol Fermi sheets at 295 K, with their orbits in a magnetic field, in our DFT code, in which at least one calculation stopped for want of memory: 55 s on 16 vCPUs (AMD EPYC).", "PBEsol Fermi sheets at 295 K, with their orbits in a magnetic field, in our DFT code (18 atoms): 85 s on 16 vCPUs (AMD EPYC).", "LAK Fermi sheets at 295 K, with their orbits in a magnetic field, in our DFT code, in which at least one calculation stopped for want of memory: 72 s on 16 vCPUs (AMD EPYC).", "LAK Fermi sheets at 295 K, with their orbits in a magnetic field, in our DFT code (18 atoms): 148 s on 16 vCPUs (AMD EPYC 9755).", "HSE06 Fermi sheets at 295 K, with their orbits in a magnetic field, in our DFT code, in which at least one calculation stopped for want of memory: 141 s on 16 vCPUs (AMD EPYC).", "HSE06 Fermi sheets at 295 K, with their orbits in a magnetic field, in our DFT code (18 atoms): 122 s on 16 vCPUs (Intel Xeon).", "r²SCAN with spin–orbit coupling Fermi sheets at 295 K, with their orbits in a magnetic field, in our DFT code, in which at least one calculation stopped for want of memory: 201 s on 16 vCPUs (AMD EPYC).", "r²SCAN with spin–orbit coupling Fermi sheets at 295 K, with their orbits in a magnetic field, in our DFT code (18 atoms): 134 s on 16 vCPUs (AMD EPYC).", "r²SCAN Fermi sheets at 295 K, for the sum over their triangles, in our DFT code (18 atoms): 62 s on 16 vCPUs (Intel Xeon).", "PBEsol Fermi sheets at 295 K, for the sum over their triangles, in our DFT code (18 atoms): 90 s on 16 vCPUs (Intel Xeon).", "LAK Fermi sheets at 295 K, for the sum over their triangles, in our DFT code (18 atoms): 44 s on 16 vCPUs (AMD EPYC).", "HSE06 Fermi sheets at 295 K, for the sum over their triangles, in our DFT code (18 atoms): 1,380 s on 16 vCPUs (Intel Xeon).", "r²SCAN with spin–orbit coupling Fermi sheets at 295 K, for the sum over their triangles, in our DFT code, in which at least one calculation stopped for want of memory: 197 s on 16 vCPUs (Intel Xeon).", "r²SCAN with spin–orbit coupling Fermi sheets at 295 K, for the sum over their triangles, in our DFT code (18 atoms): 160 s on 32 vCPUs (Intel Xeon)."]}